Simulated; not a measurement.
{"formula": "Tl2MoF5", "space_group": "C2/c", "property": "magnetic ordering temperature, exchange couplings and magnons", "method": {"name": "r²SCAN+U (U = 2.7 eV on Mo) fit to collinear orders' energies, with a classical Monte Carlo", "program": "The DFT code and UppASD 6.0.2", "known_error": "On oxides and fluorides with a U it was mostly too low, and came within a quarter of the measured ordering temperature for 7 of 9 in our first test but only 1 of 11 in a second, where it gave 0.1 to 2 times the measured one, and it was far too high for a ferromagnetic iodide."}, "notes": ["These values belong to the calculated collinear order, which may well not be the real one, and another order would have others.", "The couplings are from the energies of collinear orders, with the relaxed crystal held. 19 runs were made, in cells of up to 32 atoms. The k-meshes have 18 to 36 points.", "The magnons are from linear spin-wave theory without anisotropy.", "The Curie–Weiss temperature is much rougher than an ordering temperature, and can have the wrong sign where couplings compete.", "A coupling's neighbours are the number of such pairs that an atom of its first site has, on average.", "With the same couplings, quantum spins S would have mean-field and Curie–Weiss temperatures (S + 1)/S times as large as these classical ones.", "With a U the couplings and magnons may still be too strong. Classical spins order too low, which can hide that in the temperature.", "The values leave out spin–orbit coupling.", "The remaining notes are on the crystal's structure and ground state.", "The gap in r²SCAN+U may be too narrow, but a U on Mo or W can also open a gap in a crystal that is really a metal.", "r²SCAN+U can choose the wrong magnetic order, or give one to a crystal that really has none."], "caution": "Some of these results are doubtful; see the notes after them.", "structure": {"cell": {"a": 13.718, "b": 6.292, "c": 7.952, "beta": 122.54}, "sites": [["Tl", "8f", 0.1633, 0.4958, 0.4853], ["Mo", "4a", 0, 0, 0], ["F", "4e", 0, 0.8892, 0.25], ["F", "8f", 0.0501, 0.2975, 0.1229], ["F", "8f", 0.1669, 0.1078, 0.6249]], "relaxed_in": "r²SCAN+U (U = 2.7 eV on Mo)", "starting_structure": "a calculated one from the Alexandria database"}, "values": {"neel_temperature_K": null, "mean_field_temperature_K": 17, "curie_weiss_temperature_K": -15, "model_keeps_the_order": true, "magnon_bandwidth_meV": 2.9, "fastest_magnon_speed_km_per_s": 1.7, "slowest_magnon_speed_km_per_s": 0.1, "mean_spins_with_what_they_induce_μB": {"Mo": 3.0}, "chief_couplings": [{"pair": "Mo–Mo", "distance_Å": 3.98, "neighbours": 2, "spins": "opposed", "J_meV": -2.07}, {"pair": "Mo–Mo", "distance_Å": 6.29, "neighbours": 2, "spins": "parallel", "J_meV": 0.01}, {"pair": "Mo–Mo", "distance_Å": 6.59, "neighbours": 4, "spins": "opposed", "J_meV": 0.01}, {"pair": "Mo–Mo", "distance_Å": 7.44, "neighbours": 4, "spins": "opposed", "J_meV": 0.01}, {"pair": "Mo–Mo", "distance_Å": 7.55, "neighbours": 4, "spins": "parallel", "J_meV": 0.01}, {"pair": "Mo–Mo", "distance_Å": 7.84, "neighbours": 2, "spins": "parallel", "J_meV": 0.01}, {"pair": "Mo–Mo", "distance_Å": 7.84, "neighbours": 2, "spins": "parallel", "J_meV": 0.0}, {"pair": "Mo–Mo", "distance_Å": 7.95, "neighbours": 2, "spins": "parallel", "J_meV": 0.05}]}, "ground_state": {"method": "r²SCAN+U", "program": "dft", "energy_above_hull_meV_per_atom": 0, "magnetic_order": "antiferromagnetic"}, "notes_on_the_results": {"notes": ["They are fitted to E = −Σ J e·e over pairs of unit vectors, so a positive J favours parallel spins. There are 9 couplings, out to 8.0 Å, which take in those of longer bonds. The fit misses the energies by 0.00 meV per spin, where those energies span 4.2 meV per spin.", "All of one atom's couplings add up to: Mo +4.27 meV. In such a sum each counts as positive where it favours this order. In the model, parallel spins lie 4.1 meV per spin above this order, with the structure held.", "In the model this order is stable against every small turn, so no spiral, canting or other order lies lower.", "In a classical Monte Carlo (UppASD) it orders at 2.3 K, against 17 K in mean field. Its couplings of over a twentieth of the strongest join the spins only into chains. The Monte Carlo's figure then rests on what little holds the order together, and on the shape of the sample that was simulated, so it isn't given as a value. Whether and where the real crystal orders would also depend on quantum fluctuations and on the anisotropy, which is left out."]}, "run_times": {"this_property": ["r²SCAN+U single point, 18 runs (spin-polarised): from 6 s to 30 s (both of those: 32 atoms, 18 k-points) on 16 vCPUs, summing to 4.8 min.", "r²SCAN+U single point (16 atoms, 36 k-points, spin-polarised): 10 s on 4 vCPUs (AMD EPYC).", "UppASD, classical Heisenberg Monte Carlo temperature scan with the model's ground state and spin waves (2 spins and 22 couplings per cell, supercells of some thousands of spins): 22 s on 16 vCPUs (AMD EPYC).", "Together these used 83 vCPU-minutes."]}}